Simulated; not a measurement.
{"formula": "MgZnTe2", "space_group": "R3m", "property": "Seebeck coefficient against doping and temperature", "of": {"carriers": "holes"}, "method": {"name": "Boltzmann equation at a constant relaxation time, on HSE06's bands with spin–orbit coupling, as our own script fitted them to its levels and r²SCAN's", "program": "The DFT code and BoltzTraP2 26.3.1", "known_error": "In our only tests with gaps over 1 eV in r²SCAN, on three oxides and TiCoSb, whose gaps reach 2.2 eV, it fell short of all 14 measured coefficients, typically by a third."}, "notes": ["BoltzTraP2 interpolated the bands from 149 k-points that symmetry leaves distinct, and misses further points near the edges by about 1 meV.", "Each mass is that of one parabolic band with as many holes and the same conductivity or Seebeck coefficient.", "The values without an axis are for grains of all orientations side by side.", "While one sign of carrier conducts, the coefficient depends on how the relaxation time changes with energy, and not on its length. The second set of values has scattering in proportion to the density of states, which in doped crystals missed measurements by more, nearly always falling short, and sometimes had the wrong sign.", "The highest power factor is sought among the dopings of 10¹⁷ to 10²¹ per cm³ that give the coefficient the carriers' own sign, and leave the Fermi level within 0.5 eV of the gap.", "Doping only moves the Fermi level in the static crystal's bands, which is crude at 10²¹ per cm³. Phonon drag and polarons are left out, and whether the crystal can be so doped or so heated isn't calculated.", "The remaining notes are on the crystal's structure and ground state.", "The gap in r²SCAN+rVV10 is typically 20 to 30% too narrow, by our tests.", "With spin–orbit coupling a gap in r²SCAN+rVV10 is usually too narrow, so it needn't be nearer the real one than the gap without."], "caution": "The crystal's structure or ground state is in some doubt; see the notes after the results.", "values": {"net_doping_per_cm3": [1e+18, 1e+19, 1e+20, 1e+21], "seebeck_coefficient_microvolt_per_K": {"300 K": [457, 271, 125, 33], "600 K": [582, 386, 204, 67], "900 K": [645, 447, 256, 99]}, "seebeck_coefficient_with_scattering_by_density_of_states_microvolt_per_K": {"300 K": [351, 171, 70, 14], "600 K": [486, 294, 132, 29], "900 K": [560, 364, 182, 48]}, "seebeck_coefficient_by_axis_microvolt_per_K": {"a": {"300 K": [446, 261, 121, 33], "600 K": [575, 380, 200, 66], "900 K": [641, 444, 254, 98]}, "c": {"300 K": [514, 321, 141, 34], "600 K": [605, 407, 214, 69], "900 K": [657, 458, 264, 102]}}, "conductivity_over_relaxation_time_1e18_per_ohm_m_s": {"300 K": [0.048, 0.46, 4.1, 33], "600 K": [0.041, 0.41, 3.9, 32], "900 K": [0.037, 0.37, 3.6, 30]}, "conductivity_over_relaxation_time_by_axis_1e18_per_ohm_m_s": {"a": {"300 K": [0.06, 0.57, 4.7, 37], "600 K": [0.048, 0.47, 4.4, 36], "900 K": [0.043, 0.43, 4.1, 34]}, "c": {"300 K": [0.023, 0.24, 2.9, 25], "600 K": [0.027, 0.27, 2.8, 24], "900 K": [0.027, 0.27, 2.7, 24]}}, "fermi_level_below_the_valence_band_top_eV": {"300 K": [-0.07, 0.0, 0.09, 0.32], "600 K": [-0.2, -0.08, 0.06, 0.31], "900 K": [-0.37, -0.19, 0.0, 0.29]}, "conductivity_mass_in_electron_masses": {"300 K": [0.59, 0.62, 0.69, 0.85], "600 K": [0.69, 0.69, 0.72, 0.88], "900 K": [0.75, 0.75, 0.77, 0.92]}, "seebeck_mass_in_electron_masses": {"300 K": [0.75, 0.81, 1.0, 1.1], "600 K": [0.99, 1.0, 1.1, 1.1], "900 K": [1.1, 1.1, 1.1, 1.2]}, "highest_power_factor_over_relaxation_time_1e10_W_per_m_K2_s": {"300 K": 6.6, "600 K": 19, "900 K": 32}, "doping_at_that_power_factor_per_cm3": {"300 K": 1e+20, "600 K": 3e+20, "900 K": 5e+20}, "seebeck_coefficient_at_that_power_factor_microvolt_per_K": {"300 K": 109, "600 K": 134, "900 K": 144}, "gap_of_these_bands_eV": 2.04}, "structure": {"cell": {"a": 4.413, "c": 21.85}, "sites": [["Mg", "3a", 0, 0, 0], ["Zn", "3a", 0, 0, 0.4994], ["Te", "3a", 0, 0, 0.1277], ["Te", "3a", 0, 0, 0.6202]], "relaxed_in": "r²SCAN+rVV10", "starting_structure": "a calculated one from the Alexandria database"}, "ground_state": {"method": "r²SCAN+rVV10", "program": "dft", "energy_above_hull_meV_per_atom": 24, "magnetic_order": "none"}, "notes_on_the_results": {"notes": ["The bands are r²SCAN's, corrected by a fit to HSE06's own levels at 56 k-points. Near the edges the fit misses a point that is left out of it by about 1 meV, on average.", "The bands have a gap of 2.04 eV, against a gap of 1.65 eV in r²SCAN with spin–orbit coupling.", "Within 0.3 eV of their top, the valence bands have maxima at Γ (one valley) and at Γ (one valley, 0.06 eV lower).", "The remaining notes are on the crystal's structure and ground state.", "Another structure of this formula, one from Alexandria in space group I-42d, lies 9 meV per atom below the crystal."]}, "run_times": {"this_property": ["r²SCAN single point, 2 runs (4 atoms): 5 s (108 k-points) and 7 s (338 k-points) on 4 vCPUs (AMD EPYC).", "r²SCAN single point with band energies, 2 runs (4 atoms, 108 k-points): 6 s (bands at 3 k-points) and 9 s (bands at 68 k-points) on 4 vCPUs (AMD EPYC).", "r²SCAN+SOC single point with band energies, 5 runs (4 atoms, 108 k-points): from 9 s (bands at 13 k-points) to 24 s (bands at 42 k-points) on 4 vCPUs, summing to 78 s.", "r²SCAN+SOC single point with band energies (4 atoms, 108 k-points, bands at 70 k-points): 9 s on 16 vCPUs (AMD EPYC).", "Gaussian-process model of a hybrid's correction to the bands, 3 runs: 1 s each on 4 vCPUs (Intel Xeon), summing to 3 s.", "HSE06+SOC single point with band energies, 2 runs (4 atoms, 49 k-points, light settings): 56 s (bands at 20 k-points) and 87 s (bands at 28 k-points) on 16 vCPUs (AMD EPYC).", "BoltzTraP2, band interpolation and Boltzmann transport (4 atoms, 12 bands, 149 irreducible k-points): 13 s on 4 vCPUs (Intel Xeon).", "BoltzTraP2, band interpolation and search for valleys (4 atoms, 12 bands, 149 irreducible k-points): 11 s on 4 vCPUs (Intel Xeon).", "Together these used 49 vCPU-minutes."]}}